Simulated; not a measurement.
{"formula": "InAl3P4", "space_group": "P-43m", "property": "lattice thermal conductivity", "of": {"temperature_K": 300}, "method": {"name": "the phonons' Boltzmann equation with three-phonon, four-phonon and isotope scattering, and wave-like tunnelling between branches, on forces from r²SCAN", "program": "The DFT code, phono3py 4.13 and FourPhonon 1.3, with our own scripts for the force constants", "known_error": "In our test of r²SCAN near 300 K on 44 crystals that are bonded in three dimensions, it lay typically 13% above single crystals' measured values and 50% above polycrystals', and one in ten was off by a factor of 2."}, "notes": ["The conductivity is the ordered model's. Scattering by disorder is left out, so the disordered alloy's may be several times lower, above all where it mixes unlike masses.", "The conductivity is a mean over directions, for the perfect lattice as it is at 0 K, whether or not that survives to this temperature.", "The force constants were fitted to the forces in 78 randomly displaced supercells, with Born charges found by perturbation theory with r²SCAN.", "The strongest bonds set the cubic forces' share, which says little of a loosely held atom.", "The carriers' medians are weighted by the heat that each mode carries, and that of the free path needn't be the product of the other two. These medians follow whichever modes still carry the heat, so more scattering can raise them.", "Branches are counted from the lowest at each wavevector.", "The phonons' mesh has 1,331 wavevectors, and a listed mode's share of the heat is that of all its equivalent wavevectors together. The modes nearest Γ also stand for the longer waves that the mesh misses, so their shares, and those of the lowest frequencies, depend on the mesh.", "Tunnelling between branches is in the conductivity, and is left out of the shares of the heat and of the medians. Tunnelling isn't calculated again for any figure in grains, with one isotope or without four-phonon scattering.", "The grains' walls are taken to scatter every phonon.", "Wavevectors q are in the reciprocal axes of the conventional cell.", "The remaining notes are on the crystal's structure and ground state.", "The gap in r²SCAN is typically 20 to 30% too narrow, by our tests."], "values": {"conductivity_W_per_m_K": 36, "isotopically_pure_conductivity_W_per_m_K": 36, "conductivity_in_100_nm_grains_W_per_m_K": 14, "lattice_thermal_diffusivity_mm2_per_s": 22, "isochoric_heat_capacity_MJ_per_m3_K": 1.61, "heat_carriers": {"median_free_path_nm": 190, "median_speed_km_per_s": 3.2, "median_lifetime_ps": 63, "percent_of_heat_capacity_that_carries_half_the_heat": 1.5}, "frequency_below_which_heat_is_carried_cm-1": {"50%": 66, "90%": 180}, "percent_of_heat_by_frequency_cm-1": {"0 to 25": 14, "25 to 50": 21, "50 to 75": 23, "75 to 100": 9, "100 to 125": 4, "125 to 150": 10, "150 to 175": 7, "175 to 200": 4, "200 to 225": 2, "225 to 250": 2, "over 250": 3}, "percent_of_heat_by_branch": {"1": 27, "2": 21, "3": 19, "4": 1, "5": 5, "6": 7, "7 to 24": 20}, "modes_that_carry_the_most_heat": [{"branch": 3, "at": "q = (1/11, 0, 0)", "equivalent_wavevectors": 6, "frequency_cm-1": 34, "speed_km_per_s": 6.2, "lifetime_ps": 290, "percent_of_heat": 6.2}, {"branch": 1, "at": "q = (1/11, 1/11, 0)", "equivalent_wavevectors": 12, "frequency_cm-1": 23, "speed_km_per_s": 3.0, "lifetime_ps": 540, "percent_of_heat": 4.7}, {"branch": 1, "at": "q = (1/11, 0, 0)", "equivalent_wavevectors": 6, "frequency_cm-1": 23, "speed_km_per_s": 4.1, "lifetime_ps": 470, "percent_of_heat": 4.4}, {"branch": 2, "at": "q = (1/11, 0, 0)", "equivalent_wavevectors": 6, "frequency_cm-1": 23, "speed_km_per_s": 4.1, "lifetime_ps": 470, "percent_of_heat": 4.4}, {"branch": 3, "at": "q = (1/11, 1/11, 0)", "equivalent_wavevectors": 12, "frequency_cm-1": 52, "speed_km_per_s": 6.1, "lifetime_ps": 120, "percent_of_heat": 4.2}, {"branch": 1, "at": "q = (2/11, 1/11, 0)", "equivalent_wavevectors": 24, "frequency_cm-1": 41, "speed_km_per_s": 3.7, "lifetime_ps": 160, "percent_of_heat": 3.2}, {"branch": 3, "at": "q = (2/11, 1/11, 0)", "equivalent_wavevectors": 24, "frequency_cm-1": 75, "speed_km_per_s": 4.5, "lifetime_ps": 73, "percent_of_heat": 2.3}, {"branch": 1, "at": "q = (2/11, 1/11, 1/11)", "equivalent_wavevectors": 24, "frequency_cm-1": 45, "speed_km_per_s": 3.4, "lifetime_ps": 120, "percent_of_heat": 2.1}], "heat_capacity_weighted_anharmonic_linewidth_percent_of_frequency": 0.39, "cubic_forces_at_classical_thermal_displacements_percent_of_harmonic": 16, "four_phonon_percent_of_heat_carrying_phonons_scattering": 6, "tunnelling_percent_of_conductivity": 1}, "structure": {"cell": {"a": 5.58}, "sites": [["In", "1a", 0, 0, 0], ["Al", "3c", 0, 0.5, 0.5], ["P", "4e", 0.261, 0.261, 0.261]], "relaxed_in": "r²SCAN", "starting_structure": "an ordered model of a disordered alloy, made by putting other elements into a structure from the Materials Project or the Crystallography Open Database and relaxing it with the learned potential PET-OMat"}, "ground_state": {"method": "r²SCAN", "program": "dft", "energy_above_hull_meV_per_atom": 12, "magnetic_order": "none"}, "notes_on_the_results": {"notes": ["The conductivity would be 7% higher without four-phonon scattering, and 2% lower in the relaxation-time approximation.", "Our own correction for the longest sound waves, which phono3py's mesh samples poorly, gives 11% of the conductivity.", "A separate calculation of its harmonic spectrum, by frozen waves, found no imaginary mode at its own wavevectors."]}, "run_times": {"this_property": ["Drawing of randomly displaced supercells: 2 s on 4 vCPUs (AMD EPYC).", "r²SCAN single point, 30 runs: from 4 s (40 atoms, 2×2×2 k-mesh) to 10 s (40 atoms, 18 k-points) on 16 vCPUs (AMD EPYC), summing to 3.0 min.", "r²SCAN single point, 52 runs: from 6 s (24 atoms, 2×2×2 k-mesh) to 16 s (32 atoms, 12 k-points) on 4 vCPUs (AMD EPYC), summing to 10 min.", "r²SCAN DFPT permittivity and Born charges with their ground state (8 atoms, 5×5×5 k-mesh, 5×5×5 k-mesh for the density and further k-points of its own for the field's response): 13 s on 4 vCPUs (AMD EPYC).", "phono3py and FourPhonon, phonon Boltzmann transport with three-phonon scattering and randomly sampled four-phonon processes, after a fit of force constants to given forces (8 atoms, 1,331 three-phonon q-points): 62 s on 16 vCPUs (Intel Xeon).", "Together these used 1.8 vCPU-hours."]}}